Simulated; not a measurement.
{"formula": "K2LaUTe4", "space_group": "P2/m", "property": "effective masses", "method": {"name": "r²SCAN+rVV10 without spin–orbit coupling or phonons, as the bare bands' conductivity masses, averaged over each edge's carriers at 300 K", "program": "The DFT code and BoltzTraP2 26.3.1", "known_error": "We have no test on magnets or on bands as narrow as its holes', whose masses depend strongly on the functional, and whose real carriers often hop as small polarons."}, "notes": ["A carrier's mass is the harmonic mean over directions.", "The distance to the next band is the least at one k-point, among the states within 0.1 eV of the edge.", "A density-of-states mass is that of one band with both spins which would hold as many carriers.", "The moments are held in their order, which a real crystal may have lost at 300 K. Another order, even of nearly the same energy, can halve or double a heavy mass.", "Values are capped at 50 mₑ. A heavier mass is only rough, and the interpolation's noise can make it far too light.", "In reality an actinide's 5f bands are much changed by spin–orbit coupling and by correlation, which are left out, so the figures for any edge that is made of them are only a rough guide.", "Coordinates of k are in the reciprocal axes of the conventional cell.", "The remaining notes are on the crystal's structure and ground state.", "A partly filled 5f shell has several states in r²SCAN, and a calculation can end in one that is up to 0.1 eV per atom above the lowest, with another gap and another ranking of the magnetic orders.", "The ground state's moments on uranium are the spins alone, without the orbital moments that spin–orbit coupling brings. The real moments on uranium, and their order, may be quite different, or they may vanish.", "The ground state's two gaps alone don't show whether spin–orbit coupling has inverted the bands.", "With spin–orbit coupling a gap in r²SCAN+rVV10 is usually too narrow, unless the bands are inverted, so it needn't be nearer the real one than the gap without.", "r²SCAN+rVV10 can choose the wrong magnetic order, or give one to a crystal that really has none."], "caution": "Some of these results are doubtful; see the notes after them.", "values": {"electron_mass_mₑ": 0.52, "electron_masses_by_direction_mₑ": {"along b": 0.44, "at 8° from a": 0.46, "at 8° from the normal to the ab plane": 0.76}, "electron_density_of_states_mass_mₑ": 0.48, "effective_density_of_conduction_states_at_300_K_per_cm3": 8.3e+18, "conduction_bottom_at": "zone-boundary point k = (0.5, 0.5, −0.5)", "distance_to_the_next_conduction_band_of_its_spin_eV": 0.01, "distance_to_the_conduction_bottom_of_the_other_spin_eV": 0.22, "hole_mass_mₑ": 4.4, "hole_masses_by_direction_mₑ": {"along b": 1.9, "at 4° from a": 8.0, "at 4° from the normal to the ab plane": "over 50"}, "hole_density_of_states_mass_mₑ": 3.3, "effective_density_of_valence_states_at_300_K_per_cm3": 1.5e+20, "valence_top_at": "zone-boundary point k = (0.5, 0.5, −0.5)", "distance_to_the_next_valence_band_of_its_spin_eV": 0.04, "distance_to_the_valence_top_of_the_other_spin_eV": 1.49}, "structure": {"cell": {"a": 8.044, "b": 4.643, "c": 8.521, "beta": 108.34}, "sites": [["K", "1a", 0, 0, 0], ["K", "1e", 0.5, 0.5, 0], ["La", "1f", 0, 0.5, 0.5], ["U", "1g", 0.5, 0, 0.5], ["Te", "2m", 0.2437, 0, 0.7203], ["Te", "2n", 0.264, 0.5, 0.2814]], "relaxed_in": "r²SCAN+rVV10", "starting_structure": "a calculated one from the Alexandria database"}, "ground_state": {"method": "r²SCAN+rVV10", "program": "dft", "energy_above_hull_meV_per_atom": 0, "magnetic_order": "ferromagnetic", "kind_of_order_is_decided_in_this_method": false}, "notes_on_the_results": {"notes": ["Spin–orbit coupling, which is left out, takes much of r²SCAN+rVV10's gap, so the real masses may be far from these, and even several times lighter.", "Holes, whose edge lies at the zone-boundary point k = (0.5, 0.5, −0.5): 1.86 mₑ along b, 8.03 at 4° from a and 72 at 4° from the normal to the ab plane, with a harmonic mean of 4.43. Their density-of-states mass, that of one band with both spins which would hold as many carriers as all their valleys do, is 3.29 mₑ. At the edge's own wavevector, the next band of its spin lies 0.12 eV lower. Among the states within 0.1 eV of the edge, that vertical distance falls to about 0.04 eV. The other spin's edge lies about 1.49 eV lower.", "The gap of these bands, 0.35 eV, is well under HSE06's, 1.22, so their edges may be other states than the real ones, or have other shapes.", "The remaining notes are on the crystal's structure and ground state.", "The magnetic order is undecided, since the lowest states are too close to rank with confidence.", "The gap depends on the order: in r²SCAN+rVV10 and on the same k-points, another state, with opposed spins and no net moment, has a gap that is 0.14 eV wider.", "In r²SCAN+rVV10, a gap as narrow as this crystal's is often half the real one, or less."]}, "run_times": {"this_property": ["r²SCAN+rVV10 single point with band energies, 6 runs (8 atoms, 128 k-points, spin-polarised): from 5.8 min (bands at 52 k-points) to 8.7 min (bands at 320 k-points) on 16 vCPUs (Intel Xeon), summing to 43 min.", "BoltzTraP2, band interpolation and Boltzmann transport (8 atoms, 7 bands, 809 irreducible k-points): 29 s on 4 vCPUs (AMD EPYC).", "Together these used 12 vCPU-hours."]}}